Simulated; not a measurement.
{"formula": "La2Cu3Zn5", "space_group": "Ibam", "property": "plasma frequency and Fermi velocity", "method": {"name": "r²SCAN", "program": "The DFT code and BoltzTraP2 26.3.1", "known_error": "In our tests on 28 metals, its plasma frequencies missed the measured ones by 13% in the median and were mostly too high, most of all in the magnets Fe and FeSn, at 1.7 and 2.6 times the measured."}, "notes": ["BoltzTraP2 interpolated the bands from 1976 irreducible k-points. The sums over the Fermi surface are at 300 K, without spin–orbit coupling. The plasma frequency is Drude's, unscreened. All electrons are taken to have one mean free path λ, which isn't calculated. Correlations that make electrons heavier are left out."], "structure": {"cell": {"a": 10.354, "b": 12.674, "c": 5.549}, "sites": [["La", "8j", 0.2163, 0.3612, 0], ["Cu", "4a", 0, 0, 0.25], ["Cu", "8j", 0.0981, 0.6454, 0], ["Zn", "4b", 0.5, 0, 0.25], ["Zn", "8g", 0, 0.2049, 0.25], ["Zn", "8j", 0.1636, 0.0925, 0]], "relaxed_in": "r²SCAN", "starting_structure": "a calculated one from the Alexandria database"}, "values": {"plasma_frequency_eV": 2.99, "rms_fermi_velocity_1e5_m_per_s": 3.5, "resistivity_times_mean_free_path_1e-16_ohm_m2": 21.1, "lowest_plasma_frequency_eV": 2.34, "highest_plasma_frequency_eV": 3.55, "resistivity_times_mean_free_path_along_best_axis_1e-16_ohm_m2": 15.8, "resistivity_times_mean_free_path_along_worst_axis_1e-16_ohm_m2": 31.5}, "ground_state": {"method": "r²SCAN", "program": "dft", "energy_above_hull_meV_per_atom": 46, "magnetic_order": "none"}, "notes_on_the_results": {"notes": ["The plasma frequency is 3.55 eV along c, 2.96 along a and 2.34 along b, with a root mean square of 2.99. On their own k-mesh, these sums have 0.51 states per eV and atom at the Fermi level.", "The resistivity times λ is 15.8 × 10⁻¹⁶ Ω m² along c, 21.1 along a and 31.5 along b, with a harmonic mean of 21.1."]}, "run_times": {"this_property": ["r²SCAN single point with band energies, 11 runs (20 atoms, 135 k-points): from 29 s (bands at 106 k-points) to 3.6 min (bands at 320 k-points) on 16 vCPUs (Intel Xeon), summing to 18 min.", "BoltzTraP2, band interpolation and Boltzmann transport, 5 runs (20 atoms, 10 bands): from 3 s (106 irreducible k-points) to 19 s (1,976 irreducible k-points) on 4 vCPUs (Intel Xeon), summing to 35 s.", "Together these used 5.0 vCPU-hours."]}}